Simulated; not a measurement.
{"formula": "BiMn2O5", "space_group": "Pbam", "property": "the electronic and static permittivities, Born charges and optical vibrations at Γ", "method": {"name": "the dielectric response, starting from the crystal as relaxed in RPBE", "program": "our DFT code", "run_in": "RPBE", "as_run": ["Our DFT code calculated the response to a field and the vibrations at Γ by perturbation theory in RPBE, for the relaxed crystal, in its magnetic order and averaged over that order's domains."], "by_quantity": ["birefringence: RPBE, of the electrons alone, at long wavelengths; in size", "refractive index: RPBE, of the electrons alone, at long wavelengths"], "in_general": "Perturbation theory gives the electronic permittivity and, except in most magnets, the Born charges. Where it can't take the ground state's functional, another stands in. Harmonic vibrations give the ions' part. Against measurements, r²SCAN's electronic permittivity was typically 5% off (HSE06's 2%), at worst 31% high or 66% low, and the top frequency 3%. Across 120 crystals, r²SCAN's static permittivity was typically 4% off below 20, and 21% above. Our DFT code gives the electrons' response and force constants. A repeat uses VASP. Our own scripts take slopes where runs give only forces or Berry phases, impose symmetry and sum rules, find the modes, and apply Gonze and Lee's formulas."}, "notes": ["Our DFT code calculated the response to a field and the vibrations at Γ by perturbation theory in RPBE, for the relaxed crystal, in its magnetic order and averaged over that order's domains."], "caution": "Some of these results are doubtful; see the notes after them.", "structure": {"cell": {"a": 7.749, "b": 8.663, "c": 5.828}, "sites": [["Bi", "4g", 0.163, 0.3336, 0], ["Mn", "4e", 0, 0, 0.2617], ["Mn", "4h", 0.096, 0.6474, 0.5], ["O", "4f", 0, 0.5, 0.2869], ["O", "4g", 0.1519, 0.0549, 0], ["O", "4h", 0.1438, 0.0726, 0.5], ["O", "8i", 0.1107, 0.7988, 0.2549]], "relaxed_in": "RPBE", "starting_structure": "a measured one from the Crystallography Open Database"}, "values": {"electronic_permittivity": 8.99, "static_permittivity": 32.4, "refractive_index": 2.998, "birefringence": 0.237, "lowest_optical_vibration_at_Γ_in_cm⁻¹": 59, "highest_vibration_at_Γ_without_the_longitudinal_shift_in_cm⁻¹": 610, "highest_vibration_at_Γ_with_the_longitudinal_shift_in_cm⁻¹": 619}, "notes_on_the_results": {"notes": ["Electronic permittivity ε∞, with the ions held: 8.08 along a, 9.48 along b and 9.41 along c, with a mean of 8.99. Well below the gap and above the vibrations, the mean gives a refractive index of 2.998, and the birefringence is 0.237. In RPBE, whose gaps are usually too narrow, the least direct gap is only 1.13 eV, and spin–orbit coupling is left out, so the index and the figures that follow from it may be far off.", "Born charges in e, as means over directions, with their range over an element's sites: Bi +5.04, Mn +3.46 to +4.37, O −2.80 to −2.16.", "Static permittivity, with the ions free and the cell held: 31.5 along a, 38.5 along b and 27.3 along c, with a mean of 32.4. Of the 23.4 that the ions add to the mean, 4.01 comes from the vibration at 86 cm⁻¹ (kinetic energy 48% Bi, 31% Mn and 21% O), 3.68 from that at 69 cm⁻¹ (72% Bi and 18% Mn) and 2.75 from that at 352 cm⁻¹ (74% O and 26% Mn). The lowest vibration that adds 0.1 or more is at 59 cm⁻¹ (71% Bi, 14% O and 14% Mn), and adds 1.72. The polar vibrations' mean frequency, weighted by what each adds and taken over inverse squares, is 105 cm⁻¹.", "Optical vibrations at Γ, without the longitudinal shift, run from 59 to 610 cm⁻¹, and number 93. The lowest one's kinetic energy is 71% Bi, 14% O and 14% Mn, and the highest one's 83% O and 17% Mn. With the field that a long polar wave brings, the highest frequency in any direction is 619 cm⁻¹, and that vibration's kinetic energy is 74% O and 26% Mn."], "on_the_method": {"caveats": ["In RPBE, whose gaps are usually too narrow, the least direct gap is only 1.13 eV, and spin–orbit coupling is left out, so the index and the figures that follow from it may be far off."]}}, "run_times": {"this_calculation": ["Our DFT code, RPBE DFPT Γ-point phonons, permittivity and Born charges with their ground state (64 atoms, 36 k-points, 96-point k-mesh for the field's response in a reduced basis, spin-polarised): 5.3 h on 32 vCPUs (AMD EPYC)."]}}